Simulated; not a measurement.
{"formula": "Ca3Hf3MoN8", "space_group": "R-3m", "property": "Bader charges", "method": {"name": "r²SCAN, with Bader's analysis of the density", "program": "our DFT code", "known_error": "In our tests on over 100 crystals, our DFT code's and VASP's mean charges of an element differed by 0.01 e in the median, and by about 0.3 e at most, in perchlorates, where our DFT code's match a calculation with all the electrons."}, "notes": ["Sites are numbered by element in the order of the structure's list, and are given only where an element's atoms differ by 0.05 e or more.", "A Bader charge is not an oxidation state: in a salt it's usually smaller, and in an alloy it also counts how the atoms share the space.", "Our own script averages the atoms' charges, and gives any maximum of the density on a bond between two like atoms of a non-metal or metalloid to those atoms.", "The values leave out spin–orbit coupling."], "values": {"mean_charges_e": {"Ca": 1.46, "Hf": 2.39, "Mo": 2.32, "N": -1.73}, "charges_of_unlike_sites_e": {"N1": -1.89, "N2": -1.68}, "mean_basin_volumes_Å3": {"Ca": 11.8, "Hf": 10.7, "Mo": 9.6, "N": 15.3}}, "structure": {"cell": {"a": 6.405, "c": 16.821}, "sites": [["Ca", "9d", 0.5, 0, 0.5], ["Hf", "9e", 0.5, 0, 0], ["Mo", "3a", 0, 0, 0], ["N", "6c", 0, 0, 0.2626], ["N", "18h", 0.1563, 0.8437, 0.0664]], "relaxed_in": "r²SCAN", "starting_structure": "a calculated one from the Alexandria database"}, "ground_state": {"method": "r²SCAN", "program": "our DFT code", "energy_above_hull_meV_per_atom": 85, "magnetic_order": "none"}, "notes_on_the_results": {"notes": ["The remaining notes are on the crystal's structure and ground state.", "At its size, the gap in r²SCAN is typically 20 to 40% too narrow, by our tests, and can be under half the real one."]}, "run_times": {"this_property": ["Our DFT code, r²SCAN single point with Bader charges (15 atoms, 6×6×6 k-mesh): 31 s on 4 vCPUs (AMD EPYC)."]}}